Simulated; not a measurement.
{"formula": "SnO2", "crystal": "SnO2", "space_group": "P4_2/mnm", "property": "how much a point defect lowers the lattice thermal conductivity", "of": {"defect": "As on O's site", "site": "4f (0.3058, 0.3058, 0)", "charge": 3, "unpaired_electrons": 0, "guest's_distance_from_that_site_in_r²SCAN_Å": 1.27, "masses_amu": {"As": 74.9, "O": 16.0}, "1e20_per_cm3_as_percent_of_the_atoms": 0.12}, "series": ["Defects on O's site in SnO2, at a charge of +3, as scatterers of heat", "As on O's site in SnO2, at each charge, as a scatterer of heat", "As on O's site in different crystals, at a charge of +3, as a scatterer of heat"], "method": {"programs": "VASP 6.6.1 for the forces, phono3py 4.13 for three-phonon scattering and the Boltzmann equation, FourPhonon 1.3 for four-phonon scattering, and our own scripts for the sum over the three lowest branches, isotope scattering (by Tamura's formula), relaxations, force constants and T-matrix", "steps": ["The defect's spin and starting structure were taken from a separate search of ours in VASP, among several structures. By that search's energies in r²SCAN, set against HSE06's band edges, this is its stable charge for Fermi levels from 1.87 to 2.4 eV above the valence-band top, in a gap of 2.85 eV.", "It was relaxed in r²SCAN in supercells of 72 and 192 sites, and from r²SCAN's structure in HSE06 and in PBEsol in 72, each at that method's own lattice constants, in a uniform background charge. Its distances and stretching constants are given for the large supercell in r²SCAN, and for the small one in the other two.", "In each of those, force constants were calculated for the guest and its first neighbours, and for any far-moved or spin-bearing atoms and their neighbours, by moves of ±0.02 Å, with symmetry used for equivalent atoms. In r²SCAN's small supercell that was done for the nearest 21 atoms, out to about the second neighbours, and every method takes the outer ones' part from there. HSE06 and PBEsol take the change from the small supercell to the large one from r²SCAN. Further out, to about 9 Å, the change in the force constants comes from the defect's strain and the pure crystal's third-order constants.", "Each phonon's rate of scattering is the T-matrix's, which holds to all orders for one defect in an endless crystal (after Mingo and others, 2010). It's averaged over the defect's orientations, multiplied by the concentration, and added to the phonon's other rates. A rate that is given for a frequency is a weighted mean over the phonons within about 12% of it, each scaled to it as the fourth power (or within about 20% and as the square, for the pure crystal's). So near a sharp resonance it can be far from the rate at that very frequency. Mass and bonds interfere, so their separate parts don't add up to the whole. A resonance here is a frequency at which one scattering channel's phase shift rises through an odd multiple of π/2, where that channel scatters as strongly as it can. It may be sharp or very broad, and is counted only if the shift goes on by at least 0.1π before it falls back. The shifts are found with the crystal's spectrum smoothed over about 0.2% of its highest frequency, so a resonance that needs a sharper feature of that spectrum, such as a flat band's edge, isn't counted. In 200 tests on coarser grids of frequencies and wavevectors, 96% gave the same result within 3%. In the others the lowest resonance moved by up to 60%, or was found on only one grid.", "The pure crystal was relaxed in each method, at 0 K and with no thermal expansion. HSE06's was relaxed in r²SCAN with the hybrid's change in the forces and stress added, as found in a supercell of 72 atoms.", "Its harmonic force constants come from moving each atom by ±0.02 Å, in r²SCAN in a supercell of 192 atoms. HSE06's and PBEsol's are those, plus the method's own difference from r²SCAN in 72 atoms. Each supercell has one k-point, away from Γ, and a cutoff of 420 eV. The dipoles' long-range part has VASP's Born charges in PBEsol, and the electronic permittivity in r²SCAN from our DFT code. It's multiplied by 1.06 in HSE06 and 0.89 in PBEsol, as fitted to their distant force constants.", "Its third- and fourth-order constants were fitted to the forces in small, randomly shaken supercells, in r²SCAN and in PBEsol. HSE06 has no fit of its own. It takes r²SCAN's, with the third order multiplied by 1.00, the ratio of the two methods' cubic forces in one shaken supercell.", "The conductivity is the lattice's alone, with three-phonon, four-phonon and natural isotope scattering, and is a mean over directions unless one is named. Relaxation times were summed over a mesh of 7,225 wavevectors, except in the three lowest branches, which our own script summed over 6,000 distinct ones that crowd towards Γ. There the three- and four-phonon rates are interpolated, with the three-phonon ones near Γ calculated on meshes two and four times as fine. For longer waves than were calculated, both are taken to fall as the square of the frequency. What the full solution of the Boltzmann equation adds to the relaxation times' result was taken from a mesh of 1,053 wavevectors, and the tunnelling between branches was added."], "known_error": "This method missed our pass mark against measurements at 300 K. For 11 impurities that give few free carriers, r²SCAN's added thermal resistivity is typically off by a factor of 1.6, either way, where the mark was 1.5. The worst three are off by 2.5 to 3, and the conductivity itself typically by 22%. Of 21 pairs of their samples that differ clearly, 15 are in the right order. A twelfth impurity gave no result. No oxide is in that check. It's much worse for dopants that give free carriers. For five in Si, 3C-SiC and GaN, the measured added resistivity is typically four times r²SCAN's, and can be far more, probably because the carriers' own scattering is left out. So these values aren't those of a crystal with that many free carriers. The change in the force constants is cut off beyond the nearest atoms, in every method alike. Against r²SCAN's own forces for a frozen sound wave, on ten dopants, that put the bonds' part of the scattering off by about 10% in the middle of the acoustic band, and by a typical factor of 1.5 (2.7 at worst) at the lowest frequencies tested, either way. Against published calculations of 12 defects, r²SCAN's added resistivity is within 40% for nine. For three shallow dopants it's about two to four times smaller than theirs, which we haven't explained."}, "results": {"r²SCAN": {"mean_conductivity_at_300_K_without_free_carriers_W_per_m_K": {"pure": 47.4, "1e17 per cm³": 47.3, "1e18 per cm³": 46.4, "1e19 per cm³": 40.0, "1e20 per cm³": 21.5, "1e21 per cm³": 7.79}, "defects_per_cm3_that_lower_it_by": {"a tenth": 5.7e+18, "half": 7.8e+19}, "with_1e20_defects_per_cm3": {"fall_at_300_K_percent": 55, "added_thermal_resistivity_at_300_K_m_K_per_kW": 25, "conductivity_at_300_K_with_part_of_the_scattering_W_per_m_K": {"the change of mass alone": 42.7, "the change of the bonds alone": 22.4}, "other_conductivities_W_per_m_K": {"across c, at 300 K": {"pure": 41.5, "with_defects": 19.0}, "along c, at 300 K": {"pure": 59.2, "with_defects": 26.5}, "at 200 K": {"pure": 80.8, "with_defects": 28.6}, "at 400 K": {"pure": 33.2, "with_defects": 17.5}, "at 600 K": {"pure": 20.8, "with_defects": 13.0}, "with boundaries that limit free paths to 20 nm, at 300 K": {"pure": 12.1, "with_defects": 7.8}, "with boundaries that limit free paths to 100 nm, at 300 K": {"pure": 23.9, "with_defects": 11.4}, "with boundaries that limit free paths to 1000 nm, at 300 K": {"pure": 37.8, "with_defects": 15.5}}, "below_which_half_of_the_heat_is_carried_by_relaxation_times_at_300_K": {"frequency_THz": {"pure": 3.1}, "free_path_nm": {"pure": 80}}, "mean_scattering_rates_of_phonons_at_300_K_per_ns": {"1.5 THz": {"by_the_defects": 22, "by_their_mass_alone": 0.22, "by_their_bonds_alone": 13, "in_the_pure_crystal": 15}, "2 THz": {"by_the_defects": 160, "by_their_mass_alone": 0.83, "by_their_bonds_alone": 140, "in_the_pure_crystal": 26}, "3 THz": {"by_the_defects": 200, "by_their_mass_alone": 20, "by_their_bonds_alone": 190, "in_the_pure_crystal": 52}, "4 THz": {"by_the_defects": 160, "by_their_mass_alone": 15, "by_their_bonds_alone": 160, "in_the_pure_crystal": 90}, "6 THz": {"by_the_defects": 180, "by_their_mass_alone": 24, "by_their_bonds_alone": 170, "in_the_pure_crystal": 170}, "8 THz": {"by_the_defects": 180, "by_their_mass_alone": 27, "by_their_bonds_alone": 180, "in_the_pure_crystal": 230}}}, "lowest_resonance": {"frequency_THz": 1.9}, "the_guest's_neighbours": [{"to": "2 O", "distance_Å": 1.84, "stretching_constant_eV_per_Å2": 13.1}, {"to": "1 Sn", "distance_Å": 2.47, "stretching_constant_eV_per_Å2": 14.5}, {"to": "1 O", "distance_Å": 2.57, "stretching_constant_eV_per_Å2": -0.9}, {"to": "2 Sn", "distance_Å": 3.1, "stretching_constant_eV_per_Å2": 1.7}, {"to": "1 O", "distance_Å": 3.62, "stretching_constant_eV_per_Å2": -0.1}], "O's_neighbours_in_the_pure_crystal": [{"to": "3 Sn", "distance_Å": 2.07, "stretching_constant_eV_per_Å2": 7.8}, {"to": "1 O", "distance_Å": 2.62, "stretching_constant_eV_per_Å2": 4.7}], "principal_stiffnesses_against_moving_that_atom_alone_eV_per_Å2": {"As": [18.5, 20.4, 21.4], "O in the pure crystal": [4.5, 16.4, 24.6]}}, "HSE06": {"mean_conductivity_at_300_K_without_free_carriers_W_per_m_K": {"pure": 47.9, "1e17 per cm³": 47.8, "1e18 per cm³": 47.0, "1e19 per cm³": 40.6, "1e20 per cm³": 22.1, "1e21 per cm³": 8.02}, "defects_per_cm3_that_lower_it_by": {"a tenth": 5.8e+18, "half": 8.1e+19}, "with_1e20_defects_per_cm3": {"fall_at_300_K_percent": 54, "added_thermal_resistivity_at_300_K_m_K_per_kW": 24, "conductivity_at_300_K_with_part_of_the_scattering_W_per_m_K": {"the change of mass alone": 43.3, "the change of the bonds alone": 23.1}, "other_conductivities_W_per_m_K": {"across c, at 300 K": {"pure": 41.7, "with_defects": 19.5}, "along c, at 300 K": {"pure": 60.4, "with_defects": 27.5}, "at 200 K": {"pure": 82.1, "with_defects": 29.5}, "at 400 K": {"pure": 33.6, "with_defects": 18.0}, "at 600 K": {"pure": 21.0, "with_defects": 13.3}, "with boundaries that limit free paths to 20 nm, at 300 K": {"pure": 12.4, "with_defects": 8.01}, "with boundaries that limit free paths to 100 nm, at 300 K": {"pure": 24.1, "with_defects": 11.7}, "with boundaries that limit free paths to 1000 nm, at 300 K": {"pure": 38.1, "with_defects": 16.0}}, "below_which_half_of_the_heat_is_carried_by_relaxation_times_at_300_K": {"frequency_THz": {"pure": 3.1}, "free_path_nm": {"pure": 83}}, "mean_scattering_rates_of_phonons_at_300_K_per_ns": {"1.5 THz": {"by_the_defects": 17, "by_their_mass_alone": 0.21, "by_their_bonds_alone": 12, "in_the_pure_crystal": 14}, "2 THz": {"by_the_defects": 170, "by_their_mass_alone": 0.77, "by_their_bonds_alone": 100, "in_the_pure_crystal": 25}, "3 THz": {"by_the_defects": 200, "by_their_mass_alone": 13, "by_their_bonds_alone": 190, "in_the_pure_crystal": 51}, "4 THz": {"by_the_defects": 160, "by_their_mass_alone": 15, "by_their_bonds_alone": 150, "in_the_pure_crystal": 90}, "6 THz": {"by_the_defects": 180, "by_their_mass_alone": 24, "by_their_bonds_alone": 170, "in_the_pure_crystal": 170}, "8 THz": {"by_the_defects": 180, "by_their_mass_alone": 25, "by_their_bonds_alone": 180, "in_the_pure_crystal": 220}}}, "lowest_resonance": {"frequency_THz": 1.9}, "the_guest's_neighbours": [{"to": "2 O", "distance_Å": 1.82, "stretching_constant_eV_per_Å2": 15.0}, {"to": "1 Sn", "distance_Å": 2.46, "stretching_constant_eV_per_Å2": 15.2}, {"to": "2 Sn", "distance_Å": 3.1, "stretching_constant_eV_per_Å2": 2.0}, {"to": "1 O", "distance_Å": 3.65, "stretching_constant_eV_per_Å2": -0.2}], "O's_neighbours_in_the_pure_crystal": [{"to": "3 Sn", "distance_Å": 2.06, "stretching_constant_eV_per_Å2": 7.6}, {"to": "1 O", "distance_Å": 2.61, "stretching_constant_eV_per_Å2": 5.0}], "principal_stiffnesses_against_moving_that_atom_alone_eV_per_Å2": {"As": [19.4, 21.6, 23.3], "O in the pure crystal": [4.9, 16.7, 24.6]}}, "PBEsol": {"mean_conductivity_at_300_K_without_free_carriers_W_per_m_K": {"pure": 38.6, "1e17 per cm³": 38.5, "1e18 per cm³": 37.9, "1e19 per cm³": 32.8, "1e20 per cm³": 17.8, "1e21 per cm³": 6.48}, "defects_per_cm3_that_lower_it_by": {"a tenth": 6e+18, "half": 8.1e+19}, "with_1e20_defects_per_cm3": {"fall_at_300_K_percent": 54, "added_thermal_resistivity_at_300_K_m_K_per_kW": 30, "conductivity_at_300_K_with_part_of_the_scattering_W_per_m_K": {"the change of mass alone": 35.2, "the change of the bonds alone": 18.5}, "other_conductivities_W_per_m_K": {"across c, at 300 K": {"pure": 33.7, "with_defects": 15.7}, "along c, at 300 K": {"pure": 48.3, "with_defects": 22.0}, "at 200 K": {"pure": 65.4, "with_defects": 23.4}, "at 400 K": {"pure": 27.1, "with_defects": 14.5}, "at 600 K": {"pure": 16.9, "with_defects": 10.8}, "with boundaries that limit free paths to 20 nm, at 300 K": {"pure": 10.9, "with_defects": 7.01}, "with boundaries that limit free paths to 100 nm, at 300 K": {"pure": 20.7, "with_defects": 10.0}, "with boundaries that limit free paths to 1000 nm, at 300 K": {"pure": 31.4, "with_defects": 13.2}}, "below_which_half_of_the_heat_is_carried_by_relaxation_times_at_300_K": {"frequency_THz": {"pure": 3.0}, "free_path_nm": {"pure": 68}}, "mean_scattering_rates_of_phonons_at_300_K_per_ns": {"1.5 THz": {"by_the_defects": 180, "by_their_mass_alone": 0.27, "by_their_bonds_alone": 50, "in_the_pure_crystal": 19}, "2 THz": {"by_the_defects": 120, "by_their_mass_alone": 1.1, "by_their_bonds_alone": 120, "in_the_pure_crystal": 33}, "3 THz": {"by_the_defects": 190, "by_their_mass_alone": 21, "by_their_bonds_alone": 180, "in_the_pure_crystal": 65}, "4 THz": {"by_the_defects": 190, "by_their_mass_alone": 16, "by_their_bonds_alone": 180, "in_the_pure_crystal": 110}, "6 THz": {"by_the_defects": 180, "by_their_mass_alone": 14, "by_their_bonds_alone": 170, "in_the_pure_crystal": 170}, "8 THz": {"by_the_defects": 200, "by_their_mass_alone": 35, "by_their_bonds_alone": 200, "in_the_pure_crystal": 310}}}, "lowest_resonance": {"frequency_THz": 1.5}, "the_guest's_neighbours": [{"to": "2 O", "distance_Å": 1.85, "stretching_constant_eV_per_Å2": 12.2}, {"to": "1 Sn", "distance_Å": 2.49, "stretching_constant_eV_per_Å2": 13.4}, {"to": "1 O", "distance_Å": 2.52, "stretching_constant_eV_per_Å2": -1.0}, {"to": "2 Sn", "distance_Å": 3.1, "stretching_constant_eV_per_Å2": 1.7}, {"to": "1 O", "distance_Å": 3.66, "stretching_constant_eV_per_Å2": -0.2}], "O's_neighbours_in_the_pure_crystal": [{"to": "3 Sn", "distance_Å": 2.07, "stretching_constant_eV_per_Å2": 7.3}, {"to": "1 O", "distance_Å": 2.61, "stretching_constant_eV_per_Å2": 4.4}], "principal_stiffnesses_against_moving_that_atom_alone_eV_per_Å2": {"As": [16.1, 18.9, 19.5], "O in the pure crystal": [3.7, 15.3, 22.7]}}}, "agreement": "At 300 K, 1e20 of these defects per cm³ lower the mean conductivity by 55% in r²SCAN, 54% in HSE06 and 54% in PBEsol. So the methods roughly agree on the added resistivity, whose largest value is 1.25 times the smallest. Beside that of the O that it replaces, the guest's mean stiffness is 32% higher in r²SCAN, 39% higher in HSE06 and 31% higher in PBEsol. In every method the change of the bonds alone scatters more than that of mass. The lowest resonance is at 1.9 THz in r²SCAN, 1.9 THz in HSE06 and 1.5 THz in PBEsol.", "structure": {"host": {"cell_in_Å": {"r²SCAN": {"a": 4.765, "c": 3.207}, "HSE06": {"a": 4.756, "c": 3.194}, "PBEsol": {"a": 4.772, "c": 3.216}}, "sites_in_r²SCAN": [["Sn", "2a", 0.0, 0.0, 0.0], ["O", "4f", 0.3058, 0.3058, 0.0]], "starting_structure": "a measured one from the Crystallography Open Database"}, "the_guest's_place_in_r²SCAN_as_fractions_of_the_cell": [0.043, 0.259, 0.0], "nearby_atoms_in_r²SCAN_in_Å_from_the_guest_with_x_along_a_and_y_in_the_plane_of_a_and_b": [["As", 0.0, 0.0, 0.0], ["O", -1.03, -0.17, 1.51], ["O", -1.03, -0.17, -1.51], ["Sn", 0.11, -2.47, 0.0], ["O", -1.59, 2.02, 0.0], ["O", 0.82, -2.32, 1.87], ["O", 0.82, -2.32, -1.87], ["Sn", 2.24, 1.27, 1.73], ["Sn", 2.24, 1.26, -1.73], ["O", 0.72, 2.6, 1.6], ["O", 0.72, 2.6, -1.6], ["O", -1.81, -2.75, 0.0], ["Sn", -2.63, 1.18, 1.62], ["Sn", -2.63, 1.18, -1.62], ["O", 1.24, 0.24, 3.2], ["O", 1.24, 0.24, -3.2], ["Sn", -0.2, -1.24, 3.26], ["Sn", -0.2, -1.24, -3.26], ["O", -3.5, 0.24, 0.0]]}, "notes": {"on all the methods": ["These values are for this defect alone, spread at random, with no clusters or precipitates. The higher concentrations may be far more than the crystal can dissolve.", "A charged defect comes with free carriers or with other defects that balance its charge, and their own scattering is left out, as is any heat that carriers conduct. For a shallow dopant, the free carriers can scatter more than the dopant does.", "The charge's pull on the ions is included only within the supercell. In 16 tests in r²SCAN, carrying it on to 11 Å by Coulomb's law typically raised the added resistivity by about 10% (from −4 to +21%), so it's probably a little low here, unless other charges screen that pull. The rates at the lowest frequencies typically rose by half, and at most nearly threefold, while some others fell. In 56 more tests it moved the lowest resonance by over 10% in about a tenth, and at most by a factor of two.", "In r²SCAN the guest has moved 1.3 Å off the site of the O that it replaces, so it isn't a plain substitution, and is more like an interstitial beside a vacancy.", "Spin–orbit coupling is left out.", "In r²SCAN, the added resistivity at 1e20 per cm³ changes by 2.6% without the finest mesh of wavevectors, by relaxation times, and by 0.64% if the second neighbours' own force constants come from the strain alone.", "The pure crystal's own force constants and scattering rates were calculated once beforehand, in 563 core-hours, which the runs below leave out.", "VASP prints its BRMIX warning once in a charged cell's first, rough run, since that starts from neutral atoms' density. That one is harmless."]}, "run_times": ["r²SCAN relaxation in VASP (72 atoms): 882 s on 16 vCPUs (Intel Xeon).", "r²SCAN force constants in VASP, 4 runs (72 atoms): 1,432 to 3,499 s each on 16 vCPUs (AMD EPYC, Intel Xeon).", "the change in the force constants, and the supercell's stability, 8 runs: 1 to 2 s each on 4 vCPUs (AMD EPYC, Intel Xeon).", "r²SCAN relaxation in VASP, 2 runs (192 atoms): 1,853 to 2,305 s each on 32 vCPUs (Intel Xeon).", "r²SCAN force constants in VASP, 8 runs (192 atoms): 2,240 to 4,756 s each on 32 vCPUs (AMD EPYC, Intel Xeon).", "the T-matrix, and the Boltzmann equation in phono3py, 3 runs: 194 to 344 s each on 16 vCPUs (AMD EPYC, Intel Xeon).", "the scattering's phase shifts, for any resonances, 3 runs: 63 to 93 s each on 16 vCPUs (AMD EPYC, Intel Xeon).", "HSE06 relaxation in VASP (72 atoms): 957 s on 32 vCPUs (AMD EPYC).", "HSE06 force constants in VASP, 8 runs (72 atoms): 1,088 to 1,686 s each on 32 vCPUs (AMD EPYC, Intel Xeon).", "PBEsol relaxation in VASP (72 atoms): 390 s on 16 vCPUs (AMD EPYC).", "PBEsol force constants in VASP (72 atoms): 2,554 s on 16 vCPUs (AMD EPYC)."]}